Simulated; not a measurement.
{"formula": "C14H12Cl2CuN4S2", "space_group": "P2_1", "property": "magnetic ground state among collinear orders", "method": {"name": "r²SCAN+rVV10", "program": "dft", "known_error": "On insulators without a U in our tests, it told rightly whether a magnet has a net moment or is an antiferromagnet in 124 of 135, missed measured ordered moments by 0.4 μB on average, and gave an order to 9 of 22 that really have none. Its competing phases and elements may have used any of our builds. Put on one zero, their energies agreed within 0.13 meV per atom in nine of ten, but about one magnetic run in fifty ended in another state."}, "notes": ["The moments are spins alone, and a site's is that within a sphere whose radius is about 0.4 of its atom's shortest bond.", "A label such as N1 counts that element's sites, in the structure's order.", "r²SCAN binds monovalent Cu in halides too weakly against divalent Cu and the metal, by 0.3 to 0.5 eV for each Cu atom in our tests against measurement. So it makes the real CuCl, CuBr and CuI unstable, and halides with less Cu too stable.", "Without a U, the gap in r²SCAN+rVV10 of a compound with moments on an open d shell can be several times too narrow."], "caution": "Some of these results are doubtful; see the notes after them.", "values": {"magnetic_order": "antiferromagnetic", "kind_of_order_is_decided_in_this_method": false, "net_moment_μB_per_formula_unit": 0.0, "site_moments_μB": {"Cu": [0.59, -0.59], "N1": [0.05, -0.05], "N4": [0.05, -0.05], "Cl1": [0.1, -0.1], "Cl2": [0.1, -0.1]}, "list_of_orders": [{"order": "spins opposed in all of the Cu–Cu pairs at 6.28 Å, all at 7.18 Å and none at 9.75 Å", "energy_meV_per_magnetic_atom": -0.1}, {"order": "spins opposed in none of the Cu–Cu pairs at 6.28 Å, all at 7.18 Å and none at 9.75 Å", "energy_meV_per_magnetic_atom": -0.1}, {"order": "spins opposed in all of the Cu–Cu pairs at 6.28 Å, all at 7.18 Å and all at 9.75 Å", "energy_meV_per_magnetic_atom": -0.1}, {"order": "spins opposed in all of the Cu–Cu pairs at 6.28 Å, none at 7.18 Å and all at 9.75 Å", "energy_meV_per_magnetic_atom": -0.1}, {"order": "the ground state's order (spins opposed in none of the Cu–Cu pairs at 6.28 Å, all at 7.18 Å and all at 9.75 Å)", "energy_meV_per_magnetic_atom": -0.1}, {"order": "parallel spins", "energy_meV_per_magnetic_atom": 0}]}, "structure": {"cell": {"a": 6.278, "b": 12.906, "c": 9.918, "beta": 108.52}, "sites": [["Cu", "2a", 0.2419, 0.0002, 0.1136], ["C", "2a", 0.0014, 0.5988, 0.4246], ["C", "2a", 0.0228, 0.5439, 0.5485], ["C", "2a", 0.0954, 0.4347, 0.7609], ["C", "2a", 0.1378, 0.0508, 0.3804], ["C", "2a", 0.1396, 0.8176, 0.6782], ["C", "2a", 0.1607, 0.8769, 0.7985], ["C", "2a", 0.1861, 0.1615, 0.6293], ["C", "2a", 0.3011, 0.822, 0.6087], ["C", "2a", 0.3245, 0.1146, 0.4352], ["C", "2a", 0.3467, 0.1693, 0.5594], ["C", "2a", 0.3458, 0.9421, 0.8493], ["C", "2a", 0.4271, 0.5643, 0.0186], ["C", "2a", 0.4877, 0.886, 0.6587], ["C", "2a", 0.4929, 0.4458, 0.2217], ["N", "2a", 0.0895, 0.99, 0.259], ["N", "2a", 0.1788, 0.3683, 0.8672], ["N", "2a", 0.3448, 0.6335, 0.9158], ["N", "2a", 0.3899, 0.0081, 0.9655], ["H", "2a", -0.0047, 0.7672, 0.6379], ["H", "2a", 0.0356, 0.8721, 0.8524], ["H", "2a", 0.1265, 0.5924, 0.3707], ["H", "2a", 0.0755, 0.336, 0.9159], ["H", "2a", 0.2079, 0.2037, 0.7271], ["H", "2a", 0.2064, 0.6744, 0.9149], ["H", "2a", 0.2787, 0.7761, 0.5137], ["H", "2a", 0.331, 0.3354, 0.88], ["H", "2a", 0.4478, 0.1223, 0.3803], ["H", "2a", 0.3863, 0.3892, 0.3949], ["H", "2a", 0.4535, 0.666, 0.871], ["H", "2a", 0.4909, 0.219, 0.6044], ["S", "2a", 0.2327, 0.4566, 0.6349], ["S", "2a", 0.288, 0.5374, 0.1421], ["Cl", "2a", 0.1643, 0.1751, 0.0886], ["Cl", "2a", 0.3284, 0.827, 0.1475]], "relaxed_in": "r²SCAN+rVV10", "starting_structure": "a measured one from the Crystallography Open Database"}, "ground_state": {"method": "r²SCAN+rVV10", "program": "dft", "energy_above_hull_meV_per_atom": 211}, "notes_on_the_results": {"notes": ["By their coarse meshes of k-points, the list's energies can be several meV off.", "The lowest orders that were compared lie within 1 meV per magnetic atom of each other, so in this method the crystal would order only below about 10 K, if at all, unless other pairs of spins couple more strongly.", "Its volume ends 5% smaller than in the measured structure from which it began. The calculation leaves out thermal and zero-point expansion.", "The magnetic order is undecided, since the lowest states are too close to rank with confidence. One of them has a net moment of 1.0 μB per formula unit, and the values are for another. Spins are parallel out to 6.28 Å, and opposed in all of the Cu–Cu pairs at 7.18 Å and in all at 7.87 Å. The spins form alternating (010) layers, 6.5 Å apart. With its spins parallel, the net moment is 1.00 μB per formula unit, which counts the spin outside the spheres too.", "This is the lowest state found from 11 collinear starts. The list's distances and energies, per Cu, are from rougher runs with fewer k-points, on the structure relaxed from parallel spins. With the full k-points, and relaxed only where that promised a gain, this state lies 0.1 meV per Cu below parallel spins. Relaxing this order promised next to no gain, so its structure is the one to which the parallel start relaxed. The list leaves out further states, from −0.1 up."]}}